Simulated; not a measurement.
{"formula": "Cs2RuBr6", "space_group": "Fm-3m", "property": "magnetic ground state among collinear orders", "method": {"name": "r²SCAN+rVV10", "program": "dft", "known_error": "On insulators without a U in our tests, it told rightly whether a magnet has a net moment or is an antiferromagnet in 124 of 135, missed measured ordered moments by 0.4 μB on average, and gave an order to 9 of 22 that really have none. Its competing phases and elements may have used any of our builds. Put on one zero, their energies agreed within 0.13 meV per atom in nine of ten, but about one magnetic run in fifty ended in another state."}, "notes": ["The moments are spins alone, and a site's is that within a sphere whose radius is about 0.4 of its atom's shortest bond. That holds only a third to three quarters of a 4d or 5d ion's spin.", "Without a U, the gap in r²SCAN+rVV10 of a compound with moments on an open d shell can be several times too narrow."], "caution": "Some of these results are doubtful; see the notes after them.", "structure": {"cell": {"a": 10.572}, "sites": [["Cs", "8c", 0.25, 0.25, 0.25], ["Ru", "4a", 0, 0, 0], ["Br", "24e", 0.2365, 0, 0]], "relaxed_in": "r²SCAN+rVV10", "starting_structure": "a calculated one, made by putting other elements into a structure from the Materials Project or the Crystallography Open Database and relaxing it with the learned potential PET-OMat"}, "values": {"magnetic_order": "antiferromagnetic", "kind_of_order_is_decided_in_this_method": true, "net_moment_μB_per_formula_unit": 0.0, "site_moments_μB": {"Ru": [1.43, -1.43], "Br": [0.03, -0.03]}, "list_of_orders": [{"order": "parallel spins", "energy_meV_per_magnetic_atom": 0}, {"order": "the ground state's order (spins opposed in 1/3 of the Ru–Ru pairs at 7.42 Å)", "energy_meV_per_magnetic_atom": 1.3}, {"order": "spins opposed in all of the Ru–Ru pairs at 7.42 Å", "energy_meV_per_magnetic_atom": 88}]}, "ground_state": {"method": "r²SCAN+rVV10", "program": "dft", "energy_above_hull_meV_per_atom": 0}, "notes_on_the_results": {"notes": ["By their coarse meshes of k-points, the list's energies can be several meV off.", "Spins are opposed in half of the Ru–Ru pairs at 7.48 Å and in all at 10.57 Å. The spins form alternating (111) layers, 6.1 Å apart. With its spins parallel, the net moment is 2.00 μB per formula unit, which counts the spin outside the spheres too.", "This is the lowest state found from 11 collinear starts. The list's distances and energies, per Ru, are from rougher runs with fewer k-points, on one structure close to the final one. With the full k-points, this state lies 9.6 meV per Ru below parallel spins. In the list, the state at +88 is a metal.", "The starting structure's symmetry leaves electrons in a partly filled degenerate level, so strains that split it were tried too, and led to this state. Parallel spins weren't found with the same distortion, so the small difference between the two may hold more than a coupling of the spins.", "A distortion to a lower symmetry strains the crystal by up to 1.3% and shifts atoms by up to 0.02 Å, which is averaged out in the structure that is given.", "The ground state leaves out spin–orbit coupling, which is strong on Ru, and can change or remove the moments, and with them the order and any gap."]}}